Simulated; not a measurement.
{"formula": "SbP2O7", "space_group": "Pna2_1", "property": "relaxed structure and formation energy", "method": {"name": "r²SCAN", "program": "dft", "known_error": "On oxides and halides in our tests, it missed measured formation enthalpies by 0.07 eV per atom and volumes by 1% on average. Its competing phases and elements may have used any of our builds. Put on one zero, their energies agreed within 0.13 meV per atom in nine of ten, but about one magnetic run in fifty ended in another state."}, "notes": ["A learned potential took the relaxation's first steps, and DFT finished it. No distortion of lower symmetry was looked for, except any that an order of spins or orbitals brings, so the crystal may be unstable against one.", "The values with spin–orbit coupling rest on a further run, with no atom moved. All the others leave it out.", "The hull is built from a list of measured and predicted phases of these elements, in the same method. Most of those were relaxed by a learned potential and then loosely by DFT, which in a few left the potential's cell as it was.", "A label such as Sb1 counts that element's sites, in the structure's order.", "The formation energy is relative to rhombohedral Sb, black P (measured enthalpies usually start from red P or else from white P, which lies higher) and O₂ molecules.", "The gap in r²SCAN is typically 20 to 30% too narrow, by our tests."], "values": {"formation_energy_eV_per_atom": -2.056, "energy_above_hull_meV_per_atom": 0, "cohesive_energy_eV_per_atom": 4.98, "band_gap_eV": 3.06, "gap_is_direct": false, "least_direct_gap_eV": 3.08, "density_g_per_cm3": 3.73, "volume_Å3_per_atom": 13.15, "magnetic_order": "none", "formation_energy_with_spin_orbit_eV_per_atom": -2.051, "band_gap_with_spin_orbit_eV": 3.06, "least_direct_gap_with_spin_orbit_eV": 3.08, "dimensions_of_bonding": 3, "is_polar": true, "nearest_neighbours_Å": {"P–O": 1.47, "Sb–O": 1.94}, "neighbours": {"Sb1": "6 O (5 at 2.06 to 2.41 and 1 at 2.85 Å) [1 more O at 3.22 Å]", "Sb2": "6 O at 1.94 to 1.97 Å [SbO₆ octahedron, angles 86 to 93°]", "P1, P2, P3 and P4": "4 O at 1.47 to 1.62 Å", "O1, O3, O6, O7, O8, O11, O12 and O14": "1 P at 1.50 to 1.57 Å and 1 Sb at 1.94 to 2.14 Å (P–O–Sb 137 to 157°)", "O2": "1 P at 1.47 Å and 1 Sb at 2.85 Å (P–O–Sb 132°)", "O4 and O5": "2 P at 1.57 to 1.62 Å (134 to 141° apart)", "O9, O10 and O13": "1 P at 1.48 to 1.52 Å and 1 Sb at 2.19 to 2.41 Å (P–O–Sb 117 to 139°)"}, "shortest_distances_of_other_pairs_Å": {"Sb–P": 3.19}, "lowest_mixture_of_other_formulas": [{"formula": "SbO(PO4)", "space_group": "C2/c", "share_of_atoms": 0.35, "formation_energy_eV_per_atom": -1.939, "structure_is_from": "the Materials Project"}, {"formula": "SbP5O14", "space_group": "Pnma", "share_of_atoms": 0.333, "formation_energy_eV_per_atom": -2.108, "structure_is_by_analogy": true}, {"formula": "Sb2P4O13", "space_group": "C2/c", "share_of_atoms": 0.317, "formation_energy_eV_per_atom": -2.09, "structure_is_by_analogy": true}], "energy_above_that_mixture_meV_per_atom": -13}, "measured": ["Measured on SbP2O7 (P21/c): volume 13.17 Å³/atom (diffraction)."], "structure": {"cell": {"a": 8.029, "b": 16.246, "c": 8.063}, "sites": [["Sb", "4a", 0.0167, 0.1317, 0], ["Sb", "4a", 0.018, 0.3786, 0.4718], ["P", "4a", 0.0729, 0.5706, 0.3545], ["P", "4a", 0.1078, 0.8121, 0.0995], ["P", "4a", 0.1117, 0.3266, 0.0913], ["P", "4a", 0.1235, 0.0951, 0.3736], ["O", "4a", 0.0069, 0.3271, 0.252], ["O", "4a", 0.0249, 0.0214, 0.3322], ["O", "4a", 0.0332, 0.427, 0.6943], ["O", "4a", 0.0514, 0.1422, 0.5355], ["O", "4a", 0.0588, 0.4091, -0.0032], ["O", "4a", 0.0596, 0.2562, 0.98], ["O", "4a", 0.0771, 0.7196, 0.0742], ["O", "4a", 0.1208, 0.4799, 0.3857], ["O", "4a", 0.1345, 0.8332, 0.2773], ["O", "4a", 0.1384, 0.1593, 0.2373], ["O", "4a", 0.1997, 0.5715, 0.9409], ["O", "4a", 0.2057, 0.834, 0.6277], ["O", "4a", 0.2182, 0.6267, 0.3592], ["O", "4a", 0.245, 0.3357, 0.4876]], "relaxed_in": "r²SCAN", "before_relaxation": {"source": "a calculated one from the Materials Project", "space_group": "Pna2_1", "cell": {"a": 7.989, "b": 16.145, "c": 8.034}, "sites": [["Sb", "4a", 0.0167, 0.1298, 0], ["Sb", "4a", 0.019, 0.3786, 0.4743], ["P", "4a", 0.0747, 0.5707, 0.3558], ["P", "4a", 0.1068, 0.8122, 0.1025], ["P", "4a", 0.1109, 0.3261, 0.0938], ["P", "4a", 0.1241, 0.094, 0.377], ["O", "4a", 0.007, 0.326, 0.2554], ["O", "4a", 0.0247, 0.0198, 0.3387], ["O", "4a", 0.0343, 0.4271, 0.6974], ["O", "4a", 0.0521, 0.1421, 0.5376], ["O", "4a", 0.0537, 0.4084, 0.0002], ["O", "4a", 0.0598, 0.2553, 0.983], ["O", "4a", 0.0758, 0.7196, 0.0788], ["O", "4a", 0.1229, 0.4798, 0.3871], ["O", "4a", 0.1341, 0.8341, 0.2799], ["O", "4a", 0.1395, 0.1574, 0.2393], ["O", "4a", 0.1991, 0.5704, 0.9446], ["O", "4a", 0.2064, 0.8353, 0.6289], ["O", "4a", 0.2212, 0.6264, 0.3573], ["O", "4a", 0.2461, 0.3354, 0.4902]]}}, "notes_on_the_results": {"notes": ["Through its 6 O, each Sb shares corners with 6 P. Through its 4 O, each P shares corners with 3 Sb and 1 P (P–O–P 134 to 141°).", "Another structure of this formula, a measured one (COD 1530949) in space group P2_1/c, lies 3 meV per atom above the crystal, which counts as a tie, and its volume is about 2% larger.", "The relaxed crystal is itself among the listed phases, one from the Materials Project, and the Materials Project or the COD lists a sample in its space group.", "No moments survive from a start with parallel spins.", "The band gap is indirect, from a point near k = (0.36, 0, 0) to Γ. At their nearest, the two edges' k-points lie 0.28 Å⁻¹ apart. The least direct gap lies at Γ. Here k is in the reciprocal axes of the conventional cell."]}, "run_times": {"relaxation_and_ground_state": ["The learned potential PET-MAD, first guess at the structure, which DFT may not use (80 atoms): 34 s on 4 vCPUs (AMD EPYC).", "r²SCAN single point, 3 runs (80 atoms): from 14 s (8 k-points) to 57 s (48 k-points) on 16 vCPUs (AMD EPYC), summing to 97 s.", "r²SCAN relaxation (80 atoms, 8 k-points, 8 steps): 33 s on 16 vCPUs (AMD EPYC).", "r²SCAN single point with band energies, 3 runs (80 atoms, 8 k-points): from 22 s (bands at 7 k-points) to 47 s (bands at 28 k-points) on 16 vCPUs (AMD EPYC), summing to 98 s.", "r²SCAN+SOC single point with band energies (80 atoms, 8 k-points, bands at 14 k-points): 2.8 min on 16 vCPUs (AMD EPYC).", "Together these used 1.8 vCPU-hours."]}}